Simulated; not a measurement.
{"formula": "La6GaSi2", "space_group": "Immm", "property": "relaxed structure and formation energy", "method": {"name": "r²SCAN", "program": "dft", "known_error": "On alloys and other crystals with few anions or none in our tests, it missed measured formation enthalpies by 0.05 eV per atom and volumes by 1.5% on average. Its competing phases and elements may have used any of our builds. Put on one zero, their energies agreed within 0.13 meV per atom in nine of ten, but about one magnetic run in fifty ended in another state."}, "notes": ["A learned potential took the relaxation's first steps, and DFT finished it. No distortion of lower symmetry was looked for, except any that an order of spins or orbitals brings, so the crystal may be unstable against one.", "The hull is built from a list of measured and predicted phases of these elements, in the same method. Most of those were relaxed by a learned potential and then loosely by DFT, which in a few left the potential's cell as it was.", "The states at the Fermi level are averaged over about 0.1 eV.", "A label such as La1 counts that element's sites, in the structure's order.", "The formation energy is relative to double hcp La, α-Ga and diamond Si.", "Our list of phases has no other structure of this formula, so none was compared."], "structure": {"cell": {"a": 9.966, "b": 10.378, "c": 10.553}, "sites": [["La", "8l", 0, 0.1996, 0.2462], ["La", "8m", 0.2882, 0, 0.3241], ["La", "8n", 0.2643, 0.1768, 0], ["Ga", "2a", 0, 0, 0], ["Ga", "2c", 0.5, 0.5, 0], ["Si", "4g", 0, 0.3772, 0], ["Si", "4j", 0.5, 0, 0.1121]], "relaxed_in": "r²SCAN", "before_relaxation": {"source": "a calculated one from the Alexandria database", "space_group": "Immm", "cell": {"a": 9.977, "b": 10.32, "c": 10.507}, "sites": [["La", "8l", 0, 0.2008, 0.2478], ["La", "8m", 0.2892, 0, 0.3244], ["La", "8n", 0.2668, 0.1778, 0], ["Ga", "2a", 0, 0, 0], ["Ga", "2c", 0.5, 0.5, 0], ["Si", "4g", 0, 0.3744, 0], ["Si", "4j", 0.5, 0, 0.1131]]}}, "values": {"formation_energy_eV_per_atom": -0.547, "energy_above_hull_meV_per_atom": 22, "cohesive_energy_eV_per_atom": 4.52, "band_gap_eV": 0.0, "states_at_fermi_level_per_eV_per_atom": 0.8, "unenhanced_sommerfeld_coefficient_mJ_per_K2_per_mol_of_atoms": 1.87, "density_g_per_cm3": 5.84, "volume_Å3_per_atom": 30.32, "magnetic_order": "none", "dimensions_of_bonding": 3, "is_polar": false, "nearest_neighbours_Å": {"Si–Si": 2.37, "La–Si": 3.08, "La–Ga": 3.21}, "neighbours": {"La1": "2 Si at 3.19 and 3.46 Å, 2 Ga at 3.32 and 3.39 Å and 8 La at 3.64 to 3.84 Å", "La2": "3 Si (1 at 3.08 and 2 at 3.09 Å), 1 Ga at 3.42 Å and 9 La at 3.64 to 3.89 Å", "La3": "3 Si (2 at 3.21 and 1 at 3.36 Å), 2 Ga at 3.21 and 4.10 Å and 9 La at 3.67 to 3.89 Å", "Ga1": "8 La (4 at 3.21 and 4 at 3.32 Å) [cube]", "Ga2": "12 La (4 at 3.39, 4 at 3.42 and 4 at 4.10 Å) [distorted icosahedron]", "Si1 and Si2": "1 Si at 2.37 to 2.55 Å and 8 La at 3.08 to 3.46 Å"}, "shortest_distances_of_other_pairs_Å": {"Ga–Si": 3.91}, "lowest_mixture_of_other_formulas": [{"formula": "La5Si3", "space_group": "I4/mcm", "share_of_atoms": 0.593, "formation_energy_eV_per_atom": -0.676, "structure_is_from": "the Materials Project"}, {"formula": "La3Ga", "space_group": "P2_1/c", "share_of_atoms": 0.333, "formation_energy_eV_per_atom": -0.38, "structure_is_from": "our own calculations"}, {"formula": "La5Ga3", "space_group": "P4/ncc", "share_of_atoms": 0.074, "formation_energy_eV_per_atom": -0.557, "structure_is_from": "the Materials Project"}], "energy_above_that_mixture_meV_per_atom": 22}, "notes_on_the_results": {"notes": ["The relaxed crystal is itself among the listed phases, one from Alexandria.", "No lower state came from starting with parallel or opposed spins. The first, coarse run had moments, which died in the relaxation."]}, "run_times": {"relaxation_and_ground_state": ["The learned potential PET-MAD, first guess at the structure, which DFT may not use (18 atoms): 9 s on 4 vCPUs (Intel Xeon).", "r²SCAN single point, 2 runs (18 atoms): 22 s (72 k-points, light settings) and 53 s (3×3×3 k-mesh, spin-polarised) on 4 vCPUs (AMD EPYC).", "r²SCAN single point, 10 runs: from 20 s to 81 s (both of those: 18 atoms, 72 k-points, spin-polarised, light settings) on 16 vCPUs (AMD EPYC), summing to 5.7 min.", "r²SCAN relaxation, 2 runs (18 atoms, 72 k-points, spin-polarised, 6 steps): 64 to 68 s each on 16 vCPUs (AMD EPYC).", "r²SCAN single point with band energies (18 atoms, 96 k-points, bands at 107 k-points): 47 s on 16 vCPUs (AMD EPYC).", "Together these used 2.4 vCPU-hours."]}}